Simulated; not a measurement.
{"formula": "KNa2PO2S2", "space_group": "C2", "property": "relaxed structure and formation energy", "method": {"name": "r²SCAN", "program": "dft", "known_error": "On compounds other than oxides and halides in our tests, it missed measured formation enthalpies by 0.06 eV per atom and volumes by 1.6% on average. Its competing phases and elements may have used any of our builds. Put on one zero, their energies agreed within 0.13 meV per atom in nine of ten, but about one magnetic run in fifty ended in another state."}, "notes": ["A learned potential took the relaxation's first steps, and DFT finished it. No distortion of lower symmetry was looked for, except any that an order of spins or orbitals brings, so the crystal may be unstable against one.", "The hull is built from a list of measured and predicted phases of these elements, in the same method. Most of those were relaxed by a learned potential and then loosely by DFT, which in a few left the potential's cell as it was.", "Our list of phases has no other structure of this formula, so none was compared.", "The gap in r²SCAN is typically 20 to 30% too narrow, by our tests."], "structure": {"cell": {"a": 9.637, "b": 6.057, "c": 6.29, "beta": 121.14}, "sites": [["K", "2a", 0, 0, 0], ["Na", "4c", 0.2405, 0.5529, 0.303], ["P", "2b", 0, 0.6183, 0.5], ["O", "4c", 0.1202, 0.7593, 0.4689], ["S", "4c", 0.1185, 0.4135, 0.8062]], "relaxed_in": "r²SCAN", "before_relaxation": {"source": "a calculated one from the Open Quantum Materials Database", "space_group": "C2", "cell": {"a": 9.486, "b": 6.204, "c": 6.412, "beta": 124.35}, "sites": [["K", "2a", 0, 0, 0], ["Na", "4c", 0.2405, 0.5349, 0.3018], ["P", "2b", 0, 0.5879, 0.5], ["O", "4c", 0.131, 0.7261, 0.4892], ["S", "4c", 0.119, 0.3847, 0.8113]]}}, "values": {"formation_energy_eV_per_atom": -1.741, "energy_above_hull_meV_per_atom": 35, "cohesive_energy_eV_per_atom": 3.99, "band_gap_eV": 4.03, "gap_is_direct": false, "least_direct_gap_eV": 4.3, "density_g_per_cm3": 2.24, "volume_Å3_per_atom": 19.64, "magnetic_order": "none", "dimensions_of_bonding": 3, "is_polar": true, "nearest_neighbours_Å": {"P–O": 1.53, "P–S": 2.07, "Na–O": 2.24, "K–O": 2.94}, "neighbours": {"K": "2 O at 2.94 Å (120° apart) and 4 S (2 at 3.24 and 2 at 3.26 Å) [distorted KO₂S₄ trigonal prism]", "Na": "2 O at 2.24 and 2.29 Å (115° apart) and 2 S at 2.84 Å [NaO₂S₂, with angles of 87 to 130°; 1 more S at 3.27 Å]", "P": "2 O at 1.53 Å (112° apart) and 2 S at 2.07 Å", "O": "1 P at 1.53 Å, 2 Na at 2.24 and 2.29 Å and 1 K at 2.94 Å", "S": "1 P at 2.07 Å, 2 Na at 2.84 Å and 2 K at 3.24 and 3.26 Å"}, "shortest_distances_of_other_pairs_Å": {"Na–P": 3.17, "K–Na": 3.43, "Na–Na": 3.86}, "lowest_mixture_of_other_formulas": [{"formula": "Na3PO3S", "space_group": "R3c", "share_of_atoms": 0.667, "formation_energy_eV_per_atom": -2.072, "structure_is_from": "the Materials Project"}, {"formula": "K3PS4", "space_group": "Pnma", "share_of_atoms": 0.333, "formation_energy_eV_per_atom": -1.186, "structure_is_from": "the Materials Project"}], "energy_above_that_mixture_meV_per_atom": 35}, "notes_on_the_results": {"notes": ["Through its 2 O and 2 S, Na shares corners with 4 Na (Na–O/S–Na 117 to 121°) and 4 P. Through its 2 O and 2 S, P shares corners with 8 Na. That count leaves out K.", "The formation energy is relative to bcc K, bcc Na, black P (measured enthalpies usually start from red P or else from white P, which lies higher), O₂ molecules and orthorhombic S₈.", "No moments survive from a start with parallel spins.", "The band gap is indirect, from the zone-boundary point k = (1, 0, 0) to Γ. The least direct gap lies at the zone-boundary point k = (0, 0, 0.5). Here k is in the reciprocal axes of the conventional cell."]}, "run_times": {"relaxation_and_ground_state": ["The learned potential PET-MAD, first guess at the structure, which DFT may not use (8 atoms): 17 s on 4 vCPUs (Intel Xeon).", "r²SCAN single point, 2 runs (8 atoms): 14 s (60 k-points, spin-polarised) and 26 s (240 k-points) on 4 vCPUs (Intel Xeon).", "r²SCAN relaxation (8 atoms, 60 k-points, 7 steps): 28 s on 4 vCPUs (Intel Xeon).", "r²SCAN single point with band energies, 2 runs (8 atoms, 60 k-points): 10 s (bands at 26 k-points) and 27 s (bands at 125 k-points) on 4 vCPUs (Intel Xeon).", "Together these used 8.1 vCPU-minutes."]}}